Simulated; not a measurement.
{"formula": "ZnInGaO4", "space_group": "R3m", "property": "point defect", "of": {"defect": "As on Ga's site"}, "method": {"name": "r²SCAN supercell at one k-point, searched from several starting structures in PBEsol, corrected for its size, and set against HSE06's band edges, with the energies of the states that are stable or nearly so from a larger supercell of 175 atoms", "program": "VASP 6.6.1, with our DFT code for the band edges and the permittivity, and pydefect 0.10.1 for the correction", "known_error": "This sort of defect wasn't checked systematically, but donors' levels deeper than 0.1 eV were 0.4 eV from measured ones on average, and anion vacancies' 0.6 eV; formation energies were 0.5 eV off for Schottky and Frenkel pairs, nearly all in halides, and a like calculation of neutral oxygen vacancies was 0.8 eV off; those tests had no larger supercell."}, "notes": ["Charges from +2 to 0 were calculated, in a supercell of 63 atoms whose images lie 9.9 Å apart. There, at one mean-value k-point, away from Γ, VASP relaxed twelve defect structures with PBEsol, and then, with r²SCAN, the best at each charge that the defect held. A relaxation stops, often at its first step in the second functional, once it is predicted to gain under 4 meV more in the first or 8 meV in the second, and that gain is counted. One that runs out of steps may have up to 50 meV left. The size correction (after Kumagai and Oba) uses a static permittivity of 9.4 to 13.0 by axis.", "The remaining notes are on the crystal's structure and ground state.", "The gap of an oxide of Zn, Cd, In or tetravalent Sn in r²SCAN is often half the real one."], "caution": "Some of these results are doubtful; see the notes after them.", "values": {"host_band_gap_eV": 3.01, "stable_charges": null, "transition_levels": [{"charges": "+2/+1", "above_valence_band_eV": null, "below_conduction_band_eV": null}], "formation_energy_with_fermi_level_at_valence_band_top_eV": {"+2": -3.09, "+1": null}, "formation_energy_with_fermi_level_in_mid_gap_eV": -0.08, "growth_for_these_energies": {"favours_the_defect": "most", "chemical_potentials_from_elements_at_0_K_eV": {"As": -1.03, "Ga": -3.0}, "in_equilibrium_with": ["the phases into which the crystal would decompose, in its place", "solid ZnO from the Materials Project", "solid ZnGa₂O₄ from the Materials Project", "solid Zn₃As₂O₆ from the Materials Project"]}}, "structure": {"cell": {"a": 3.311, "c": 25.764}, "sites": [["Zn", "3a", 0, 0, 0], ["In", "3a", 0, 0, 0.2157], ["Ga", "3a", 0, 0, 0.4316], ["O", "3a", 0, 0, 0.0977], ["O", "3a", 0, 0, 0.3553], ["O", "3a", 0, 0, 0.5074], ["O", "3a", 0, 0, 0.9235]], "relaxed_in": "r²SCAN", "starting_structure": "a calculated one from the Materials Project"}, "ground_state": {"method": "r²SCAN", "program": "our DFT code", "energy_above_hull_meV_per_atom": 22, "magnetic_order": "none"}, "notes_on_the_results": {"notes": ["Aligned by the mean electrostatic potential, HSE06's valence-band top lies 0.96 eV below r²SCAN's, and its conduction-band bottom 0.29 eV above r²SCAN's, whose gap is 1.76 eV with the supercell's settings. Unless it is said below, a deep level stays put while those edges move, so its depth changes by that edge's shift.", "With r²SCAN, VASP also relaxed the states that are stable or nearly so in a larger supercell, of 175 atoms whose images lie 12.8 Å apart, and corrected them likewise. That changed their energies by +0.03 eV at +2 and 0.00 eV at 0. The results include those changes, while the structures and any other state's energy are the first cell's. Counting from the valence-band top, the first cell alone gave (+2/0) unsettled at 2.59 eV.", "The level (+2/+1) isn't settled: at a charge of +1, the search for a trapped electron found only one that has at most a quarter of its orbital on any one atom, and whose depth this method can't give. Such a carrier can still be a small polaron that one atom shares with its neighbours. By r²SCAN or r²SCAN+rVV10, with the self-interaction taken out, most that we examined had over two thirds of their orbital on seven atoms. Whatever that state's energy, the charges +2 and 0 cross 2.57 eV above the valence-band top and 0.44 eV below the conduction-band bottom.", "At a charge of +2, it has 5 O at 1.77 to 1.84 Å, where Ga had 5 O at 1.91 to 1.97 Å. At a charge of 0, it has 5 O at 1.98 to 2.05 Å, where Ga had 5 O at 1.91 to 1.97 Å.", "These energies put the crystal 22 meV per atom above its competing phases of other formulas, which is within the functional's error, so it is taken as level with them, which narrows the chemical potentials' range or fixes them.", "No run was made at a negative charge, since the search stops where PBEsol shows no level of the defect's own for more electrons, so such a state isn't ruled out.", "These further numbers aren't settled. A state at a charge of +1 isn't counted, since a carrier might trap itself more deeply. If it is counted, then by r²SCAN's own states, at +2, +1 and 0, the metastable (+2/+1) lies 0.32 eV below the conduction-band bottom. At a charge of +1 the search for a trapped electron found one that is bound by 0.66 eV, but only 24% of it lies on its leading atom. The distortion that traps the electron costs 1.15 eV, so that its light would peak at 1.21 eV.", "Whether a charge more negative than +1 is stable isn't known, since that turns on an energy that this method can't give.", "These numbers aren't settled, and are only for information. The charges that came out stable are +2 and 0. With the Fermi level at the valence-band top, the formation energy came out at −0.19 eV or less at a charge of +1 and 2.04 eV at 0. A bound isn't a run's energy, but that of the next charge with a weakly bound carrier added. Counted from the valence-band top, the runs put the level (+2/0) at 2.57 eV.", "O₂ is taken as no richer than at 1000 K and 1 bar, and all else is at 0 K. With the Fermi level less than 1.54 eV above the valence-band top its energy is below zero, so it would form until it had pushed the Fermi level back.", "Only the nearest neighbours are listed, so longer bonds may be left out. HSE06 often makes so wide a gap too narrow, by a few tenths of an eV or, in the widest, by over 2 eV, so levels may lie further from one edge or both than is given, and one just inside the true gap may be missed. The edges' error also passes into the formation energies of charged states, and of those with a shallow or localised carrier.", "No functional gave this defect settled charges or levels, so there are none to compare.", "Across a series of dopants on Ga's site in this crystal, r²SCAN and HSE06 agree on the trend of the levels that both give as values. Among 9 dopants, 36 pairs of those levels have the same charges and lie at least 5% of the gap apart in some functional, and both put 36 of these pairs in the same order. That leaves out any level that one of them doesn't settle, on which they may agree less. On whether a dopant can turn positive, negative, both or neither anywhere in the gap, they agree for 14 of the 14 whose stable charges both give. DD-RSH-CAM has too few of those levels to be compared."]}, "run_times": {"this_property": ["Our DFT code, r²SCAN single point (7 atoms, 121 k-points): 4 s on 4 vCPUs (AMD EPYC).", "Our DFT code, HSE06 single point with band energies (7 atoms, 121 k-points, bands at 3 k-points): 31 s on 16 vCPUs (AMD EPYC).", "Our DFT code, r²SCAN single point with band energies (7 atoms, 432 k-points, bands at 4 k-points): 5 s on 4 vCPUs (AMD EPYC).", "Our DFT code, r²SCAN DFPT Γ-point phonons, permittivity and Born charges with their ground state (7 atoms, 256 k-points, further k-points of its own for the field's response): 15 s on 16 vCPUs (AMD EPYC).", "pydefect, finite-size charge corrections, 13 runs: 1 to 4 s each on 4 vCPUs (AMD EPYC), summing to 28 s.", "Its runs, timed or not, include those on the perfect crystal, and any on an element, but not those behind its hull of competing phases."]}}